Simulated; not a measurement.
{"formula": "Ca2MgPd4As3", "space_group": "P-4m2", "property": "orbital make-up of the electronic states", "method": {"name": "r²SCAN, with Löwdin's projections of the states", "program": "our DFT code", "known_error": "In our tests on 61 crystals, our DFT code and VASP agreed within 0.05 eV on a centre and 1 point on a share nine times in ten, but another choice of orbitals often changes a share by 10 to 60% of itself, and typically moves a centre by 0.1 eV, or by 0.3 for an early metal's d and 0.7 for a metal's p."}, "notes": ["Our DFT code projects the states on free atoms' orbitals, made orthogonal by Löwdin's method, and our own script averages over energy, so counts and shares are approximate.", "A shell's centre is the mean energy of the middle 80% of its filled states, over all its element's atoms, and its marks are the means around their 10% and 90% points. Its count includes its share of the bonds, so a formally empty shell has one too.", "Energies are from the Fermi level, and states are counted down to −12 eV, or −17 for As 4s and As 4p. A shell may have gaps between its marks, so its centre is a mean and needn't be a level. Weight in a distant band can pull a mark far out, and the centre too.", "Densities of states are of both spins, and are converged to about 5%, except beside narrow peaks and in dips. Those at the Fermi level are averaged over about 0.1 eV, so beside a steep edge they take in its tail.", "The rest of the states lies in shells that aren't named, such as most elements' outer s, or in no orbital, as between the atoms. Most metals' empty p shells aren't projected on, so their neighbours' counts and shares take in part of that weight.", "The empty d shell of Ca is projected on for the shares, and not for the counts.", "The d shell of Ca is wide enough to take in part of the neighbours' states, so its weight at the Fermi level can be too high."], "values": {"filled_shells": {"Pd 4d": {"electrons_per_atom": 9.4, "centre_eV": -3.38, "lower_mark_eV": -5.1, "upper_mark_eV": -1.7}, "As 4s": {"electrons_per_atom": 1.7, "centre_eV": -11.56, "lower_mark_eV": -12.2, "upper_mark_eV": -5.8}, "As 4p": {"electrons_per_atom": 4.1, "centre_eV": -3.66, "lower_mark_eV": -5.7, "upper_mark_eV": -0.6}}, "states_at_the_fermi_level_per_eV_per_atom": 0.47, "mean_states_per_eV_per_atom_in_ranges_from_the_fermi_level": {"−1.5 to 0 eV": 0.5, "−0.3 to 0 eV": 0.51, "0 to 0.3 eV": 0.47, "0 to 1.5 eV": 0.33}, "shares_at_the_fermi_level_percent": {"As 4p": 35, "Pd 4d": 34, "Ca 3d": 13, "As 4s": 2, "the rest": 15}, "states_at_the_fermi_level_per_eV_per_atom_of_its_element": {"Ca 3d": 0.31, "Pd 4d": 0.4, "As 4s": 0.038, "As 4p": 0.55}}, "structure": {"cell": {"a": 4.151, "c": 11.017}, "sites": [["Ca", "2g", 0, 0.5, 0.2664], ["Mg", "1a", 0, 0, 0], ["Pd", "1c", 0.5, 0.5, 0.5], ["Pd", "1d", 0, 0, 0.5], ["Pd", "2g", 0, 0.5, 0.8548], ["As", "1b", 0.5, 0.5, 0], ["As", "2g", 0, 0.5, 0.6348]], "relaxed_in": "r²SCAN", "starting_structure": "a calculated one from the Alexandria database"}, "ground_state": {"method": "r²SCAN", "program": "our DFT code", "energy_above_hull_meV_per_atom": 64, "magnetic_order": "none"}, "notes_on_the_results": {"notes": ["Within 1.5 eV of the Fermi level the density of states, per eV and atom and averaged over about 0.1 eV, is highest (0.62) at −0.45 eV. Within 1.5 eV of the Fermi level it is lowest (0.20) at +1.45 eV."]}, "run_times": {"this_property": ["Our DFT code, r²SCAN single point with density of states, 2 runs (10 atoms, 324 k-points, 1,536-point k-mesh for the density of states): 33 to 35 s each on 16 vCPUs (AMD EPYC).", "Of these, the runs added for the analysis of the shells (methods run: r²SCAN) used 8.8 vCPU-minutes.", "Of these, the runs added for the analysis of the Fermi level (methods run: r²SCAN) used 9.3 vCPU-minutes.", "A calculation may also rest on runs that weren't added for it."]}}